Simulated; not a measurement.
{"formula": "Mg14CrAl", "space_group": "Amm2", "property": "magnetic ground state among collinear orders", "method": {"name": "r²SCAN", "program": "dft", "known_error": "On metals of V to Ni other than oxides and halides in our tests, it told rightly whether a magnet has a net moment or is an antiferromagnet in 82 of 96, made strong magnets' net moments 14% too large on average, and gave moments to 13 of 22 that have no magnetic order. Its competing phases and elements may have used any of our builds. Put on one zero, their energies agreed within 0.13 meV per atom in nine of ten, but about one magnetic run in fifty ended in another state."}, "notes": ["The moments are spins alone, and a site's is that within a sphere whose radius is about 0.4 of its atom's shortest bond.", "r²SCAN puts the magnetic metals Cr, Fe and Co too low in energy beside many of their compounds, so one that has been made can seem unstable, most of all where that element is among its competing phases.", "Plain r²SCAN's moments in the antiferromagnetic metals that we tested were about right where the measured ones are large, but 1 to 2 μB too high where those are about 2 μB or less. Plain r²SCAN also gives moments, small or large, to many metals that have no magnetic order."], "caution": "Some of these results are doubtful; see the notes after them.", "values": {"magnetic_order": "antiferromagnetic", "kind_of_order_is_decided_in_this_method": true, "net_moment_μB_per_formula_unit": 0.0, "site_moments_μB": {"Cr": [4.02, -4.02]}, "list_of_orders": [{"order": "the ground state's order (spins opposed in all of the Cr–Cr pairs at 6.24 Å, half at 6.27 Å and none at 10.14 Å)", "energy_meV_per_magnetic_atom": -16.1}, {"order": "spins opposed in none of the Cr–Cr pairs at 6.24 Å, all at 6.27 Å and all at 10.14 Å", "energy_meV_per_magnetic_atom": -8.6}, {"order": "spins opposed in none of the Cr–Cr pairs at 6.24 Å, all at 6.27 Å and none at 10.14 Å", "energy_meV_per_magnetic_atom": -7.2}, {"order": "spins opposed in all of the Cr–Cr pairs at 6.24 Å, half at 6.27 Å and all at 10.14 Å", "energy_meV_per_magnetic_atom": -0.2}, {"order": "parallel spins", "energy_meV_per_magnetic_atom": 0}]}, "structure": {"cell": {"a": 10.163, "b": 6.212, "c": 10.898}, "sites": [["Mg", "2a", 0, 0, 0.0002], ["Mg", "2a", 0, 0, 0.5], ["Mg", "4c", 0.2522, 0, 0.1651], ["Mg", "4c", 0.2523, 0, 0.6644], ["Mg", "4d", 0, 0.2502, 0.7516], ["Mg", "4e", 0.5, 0.249, 0.748], ["Mg", "8f", 0.259, 0.249, 0.4176], ["Cr", "2b", 0.5, 0, 0.5013], ["Al", "2b", 0.5, 0, 0.0018]], "relaxed_in": "r²SCAN", "starting_structure": "a calculated one from the Alexandria database"}, "ground_state": {"method": "r²SCAN", "program": "dft", "energy_above_hull_meV_per_atom": 67}, "notes_on_the_results": {"notes": ["By their coarse meshes of k-points, the list's energies can be several meV off.", "Spins are opposed in all of the Cr–Cr pairs at 6.21 Å and in half at 6.27 Å. The spins form alternating (011) layers, 5.4 Å apart. With its spins parallel, the net moment is 4.28 μB per formula unit, which counts the spin outside the spheres too.", "This is the lowest state found from six collinear starts. The list's distances and energies, per Cr, are from rougher runs with fewer k-points, on the structure relaxed from parallel spins. With the two compared states relaxed and with the full k-points, this state lies 27 meV per Cr below parallel spins. The list leaves out further states, from +30 up.", "By our own fit to the orders' energies, the couplings compete. So a non-collinear order, which this search leaves out, may be lower.", "In its magnetic order, a distortion strains the crystal by up to 0.2%, which is averaged out in the structure that is given."]}}